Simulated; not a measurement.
{"formula": "Zn6GaAl5", "space_group": "Cmmm", "property": "electric field gradients and quadrupole couplings", "method": {"name": "r²SCAN", "program": "dft", "known_error": "In our tests on 74 crystals, 83 quadrupole couplings of various elements lay typically 10% from the measured ones, and within 25% four times in five, though small ones can be far off."}, "notes": ["The gradients are for atoms at rest. Vzz is the tensor's principal value of largest size. A coupling is the size of eQVzz/h, for the isotope's tabulated quadrupole moment Q (Stone, IAEA, INDC(NDS)-0833, 2021). A site's number counts its element's sites in the structure's order."], "caution": "Some of these results are doubtful; see the notes after them.", "values": {"sites": {"Zn1": {"Vzz_1e21_V_per_m2": 0.74, "asymmetry": 0.75, "isotope": "67Zn", "quadrupole_coupling_size_MHz": 2.17, "highest_NQR_line_MHz": 0.599}, "Zn2": {"Vzz_1e21_V_per_m2": -0.94, "asymmetry": 0.52, "isotope": "67Zn", "quadrupole_coupling_size_MHz": 2.78, "highest_NQR_line_MHz": 0.795}, "Ga": {"Vzz_1e21_V_per_m2": 2.24, "asymmetry": 0.26, "isotope": "69Ga", "quadrupole_coupling_size_MHz": 9.25, "highest_NQR_line_MHz": 4.67}, "Al1": {"Vzz_1e21_V_per_m2": 0.43, "asymmetry": 0.23, "Vzz_axis": "along c", "isotope": "27Al", "quadrupole_coupling_size_MHz": 1.52, "highest_NQR_line_MHz": 0.451}, "Al2": {"Vzz_1e21_V_per_m2": 0.27, "asymmetry": 0.43, "Vzz_axis": "along c", "isotope": "27Al", "quadrupole_coupling_size_MHz": 0.962, "highest_NQR_line_MHz": 0.279}, "Al3": {"Vzz_1e21_V_per_m2": 0.61, "asymmetry": 0.2, "Vzz_axis": "along c", "isotope": "27Al", "quadrupole_coupling_size_MHz": 2.15, "highest_NQR_line_MHz": 0.64}}}, "structure": {"cell": {"a": 3.955, "b": 11.812, "c": 7.903}, "sites": [["Zn", "4k", 0, 0, 0.2542], ["Zn", "8n", 0, 0.332, 0.2518], ["Ga", "2b", 0.5, 0, 0], ["Al", "2c", 0.5, 0, 0.5], ["Al", "4i", 0, 0.1661, 0], ["Al", "4j", 0, 0.1667, 0.5]], "relaxed_in": "r²SCAN", "starting_structure": "a calculated one from the Alexandria database"}, "ground_state": {"method": "r²SCAN", "program": "dft", "energy_above_hull_meV_per_atom": 55, "magnetic_order": "none"}, "notes_on_the_results": {"notes": ["At Al1, a coarser mesh of k-points changes the gradient by 10%.", "By Löwdin's projections, Al1's p orbital along the axis of Vzz holds 1.03 electrons, and the two across it 0.85 each on average; Al2's p orbital along the axis of Vzz holds 1.02 electrons, and the two across it 0.82 each on average; Al3's p orbital along the axis of Vzz holds 1.02 electrons, and the two across it 0.85 each on average. These counts move charge from anions to cations, so they compare only between sites with like neighbours, and to about 0.03 electron. In our tests such counts followed large changes of a gradient, but not always those of about 10%.", "At Zn1, Zn2 and Ga, a coarser mesh of k-points may change the gradient by up to a quarter, or by 0.04 × 10²¹ V/m² where it is small.", "The remaining notes are on the crystal's structure and ground state.", "The crystal's relaxation began in space group P-1 with 12 atoms in the primitive cell, and ended within 0.03 Å of the higher symmetry of space group Cmmm."]}, "run_times": {"this_property": ["r²SCAN single point with electric field gradients, 2 runs (12 atoms): 21 s (528 k-points) and 33 s (1,008 k-points) on 16 vCPUs (AMD EPYC).", "r²SCAN single point (12 atoms, 528 k-points): 26 s on 16 vCPUs (AMD EPYC).", "Together these used 21 vCPU-minutes."]}}